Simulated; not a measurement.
{"formula": "Cu2(SO4)3", "space_group": "R-3", "property": "refractive index and optical absorption", "method": {"name": "r²SCAN by independent particles, moved to HSE06's gap, without excitons, local fields, phonons or spin–orbit coupling", "program": "dft", "known_error": "We have no test on magnets, and in our tests on 54 other crystals with direct gaps over 1.2 eV, it missed the refractive index measured below the gap by 3% on average."}, "notes": ["The onsets share the error of HSE06's gap. In our tests on nine magnetic oxides of copper, HSE06's gap was always wider than the measured one, by 1.4 eV on average.", "Coordinates of k are in the reciprocal axes of the conventional cell.", "The remaining notes are on the crystal's structure and ground state.", "r²SCAN can choose the wrong magnetic order, or give one to a crystal that really has none."], "caution": "Some of these results are doubtful; see the notes after them.", "values": {"refractive_index_at_long_wavelengths": 2.46, "electronic_permittivity": 6.08, "refractive_index_at_589_nm": 2.77, "refractive_index_at_589_nm_by_polarisation": {"across c": 3.09, "along c": 2.16}, "birefringence_at_long_wavelengths": 0.037, "birefringence_at_589_nm": 0.93, "abbe_number": null, "onset_of_direct_absorption_at_1_per_μm_eV": 1.72, "onset_above_band_gap_eV": 0.1, "onset_of_direct_absorption_at_10_per_μm_eV": 1.78, "direct_absorption_at_589_nm_per_μm": 41, "efficiency_of_an_ideal_solar_cell_0.5_μm_thick_by_direct_absorption_percent": 26.6}, "structure": {"cell": {"a": 8.036, "c": 22.138}, "sites": [["Cu", "6c", 0, 0, 0.1449], ["Cu", "6c", 0, 0, 0.3448], ["S", "18f", 0, 0.2918, 0.2504], ["O", "18f", 0.0115, 0.2149, 0.1912], ["O", "18f", 0.0499, 0.8361, 0.0884], ["O", "18f", 0.0933, 0.8628, 0.3985], ["O", "18f", 0.0959, 0.8632, 0.7038]], "relaxed_in": "r²SCAN", "starting_structure": "a calculated one from the Materials Project"}, "ground_state": {"method": "r²SCAN", "program": "dft", "energy_above_hull_meV_per_atom": 38, "magnetic_order": "ferromagnetic"}, "notes_on_the_results": {"notes": ["Every transition is moved up by 0.94 eV, which makes the least direct gap 1.72 eV, as in HSE06. The band gap in HSE06 is 1.62 eV, and without phonons nothing is absorbed between the two.", "The transition across r²SCAN's least direct gap, at a point near k = (0.02, 0.46, 0.23), is weak: its Kane energy 2|p|²/m is 0.03 eV, as a mean over polarisations (0.01 across c and 0.08 along c). No transition at that point up to 3.0 eV higher has a mean Kane energy of 1 eV. But absorption is strong just above that gap, so the transition across the least direct gap doesn't describe the edge.", "Up to 9 eV, the mean ε₂, smoothed, has peaks of 12 at 2.4 eV, 2.1 at 3.7 eV, 0.48 at 5.8 eV and 0.40 at 8.3 eV.", "Light of 589 nm lies above the direct gap, so the index there is the real part of a complex one, which we haven't tested and which can change fast with the wavelength. The mean index doesn't rise from 656 nm to 486, where it is 3.69 and 1.32, so it has no Abbe number.", "Sunlight (AM1.5G) offers 24.7 mA/cm² above the band gap of 1.62 eV, of which a film 500 nm thick on a mirror, with no reflection at its front, absorbs 21.8 by direct transitions. With only the radiative loss of a perfect absorber with that gap, a film's efficiency would be 26.6%. That is as uncertain as the absorption near the edge.", "The shift exceeds the gap that it corrects, so the strength of the absorption near the edge is uncertain. Where that absorption is strong, the index is uncertain too, even at long wavelengths. In a magnet one shift for all transitions is crude, and those within an ion's own shell, which colour many such crystals, are missing. Local fields, which are strong in a molecule or a molecular ion, would lower the index most along its bonds, and can halve the birefringence.", "The remaining notes are on the crystal's structure and ground state.", "Learned potentials relaxed some other structures of this formula and put them higher, and DFT didn't calculate them, so one may still be lower.", "Without a U, the gap in r²SCAN of a compound with moments on an open d shell can be several times too narrow."]}, "run_times": {"this_property": ["HSE06 single point with band energies (34 atoms, 25 k-points, bands at 6 k-points, spin-polarised): 2.4 min on 16 vCPUs (AMD EPYC).", "r²SCAN single point with independent-particle optics, 2 runs (34 atoms, 128 k-points, spin-polarised): 47 s (1 k-point for the optics, 43 empty bands) and 19 min (93 empty bands) on 16 vCPUs (AMD EPYC).", "Together these used 5.9 vCPU-hours."]}}